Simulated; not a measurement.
{"formula": "TaCo3", "space_group": "I4/mmm", "property": "Bader charges", "method": {"name": "r²SCAN, with Bader's analysis of the density", "program": "our DFT code", "known_error": "In our tests on over 100 crystals, our DFT code's and VASP's mean charges of an element differed by 0.01 e in the median, and by about 0.3 e at most, in perchlorates, where our DFT code's match a calculation with all the electrons."}, "notes": ["Sites are numbered by element in the order of the structure's list, and are given only where an element's atoms differ by 0.05 e or more.", "A Bader charge is not an oxidation state: in a salt it's usually smaller, and in an alloy it also counts how the atoms share the space.", "Our own script averages the atoms' charges, and gives any maximum of the density on a bond between two like atoms of a non-metal or metalloid to those atoms.", "Electrons between the atoms, as in an electride, count as an atom's unless the density has a maximum there.", "The values leave out spin–orbit coupling.", "The remaining notes are on the crystal's structure and ground state.", "r²SCAN puts the magnetic metals Cr, Fe and Co too low in energy beside many of their compounds, so one that has been made can seem unstable, most of all where that element is among its competing phases.", "r²SCAN can give a metal moments that are too large, or that the real one lacks, and can choose the wrong order."], "caution": "The crystal's structure or ground state is in some doubt; see the notes after the results.", "structure": {"cell": {"a": 3.594, "c": 15.012}, "sites": [["Ta", "4e", 0, 0, 0.1182], ["Co", "4c", 0, 0.5, 0], ["Co", "4d", 0, 0.5, 0.25], ["Co", "4e", 0, 0, 0.3783]], "relaxed_in": "r²SCAN", "starting_structure": "a calculated one from the Alexandria database"}, "values": {"mean_charges_e": {"Ta": 1.22, "Co": -0.41}, "charges_of_unlike_sites_e": {"Co1": -0.48, "Co2": -0.32, "Co3": -0.42}, "mean_basin_volumes_Å3": {"Ta": 12.6, "Co": 12.0}}, "ground_state": {"method": "r²SCAN", "program": "our DFT code", "energy_above_hull_meV_per_atom": 55, "magnetic_order": "ferromagnetic"}, "notes_on_the_results": {"notes": ["The remaining notes are on the crystal's structure and ground state.", "Another structure of this formula, a measured one (COD 1538487) in space group R-3m, lies 34 meV per atom below the crystal."]}, "run_times": {"this_property": ["Our DFT code, r²SCAN single point with Bader charges (8 atoms, 1,024 k-points, spin-polarised): 3.4 min on 4 vCPUs (Intel Xeon)."]}}